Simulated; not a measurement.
{"formula": "Ni2Cu", "space_group": "Immm", "property": "relaxed structure and formation energy", "method": {"name": "r²SCAN", "program": "dft", "known_error": "On magnetic metals in our tests, it missed measured formation enthalpies by 0.08 eV per atom and volumes by 2% on average. Its competing phases and elements may have used any of our builds. Put on one zero, their energies agreed within 0.13 meV per atom in nine of ten, but about one magnetic run in fifty ended in another state."}, "notes": ["A learned potential took the relaxation's first steps, and DFT finished it. No distortion of lower symmetry was looked for, except any that an order of spins or orbitals brings, so the crystal may be unstable against one.", "The hull is built from a list of measured and predicted phases of these elements, in the same method. Most of those were relaxed by a learned potential and then loosely by DFT, which in a few left the potential's cell as it was.", "In our tests the cohesive energies of 22 transition metals missed by 0.4 eV per atom on average, and a compound carries its elements' errors in proportion.", "The states at the Fermi level are averaged over about 0.1 eV.", "The formation energy is relative to ferromagnetic fcc Ni and fcc Cu.", "r²SCAN can give a metal moments that are too large, or that the real one lacks, and can choose the wrong order."], "caution": "Some of these results are doubtful; see the notes after them.", "values": {"formation_energy_eV_per_atom": 0.06, "energy_above_hull_meV_per_atom": 60, "cohesive_energy_eV_per_atom": 4.34, "band_gap_eV": 0.0, "states_at_fermi_level_per_eV_per_atom": 1.15, "unenhanced_sommerfeld_coefficient_mJ_per_K2_per_mol_of_atoms": 2.72, "density_g_per_cm3": 9.27, "volume_Å3_per_atom": 10.8, "magnetic_order": "ferromagnetic", "kind_of_order_is_decided_in_this_method": true, "net_moment_μB_per_formula_unit": 1.25, "dimensions_of_bonding": 3, "is_polar": false, "nearest_neighbours_Å": {"Ni–Ni": 2.46, "Ni–Cu": 2.47}, "neighbours": {"Ni": "7 Ni (4 at 2.46, 2 at 2.48 and 1 at 2.52 Å) and 5 Cu (1 at 2.47 and 4 at 2.49 Å) [cuboctahedron]", "Cu": "10 Ni (2 at 2.47 and 8 at 2.49 Å) and 2 Cu at 2.48 Å [cuboctahedron]"}, "lowest_mixture_of_other_formulas": [{"formula": "Ni", "share_of_atoms": 0.667}, {"formula": "Cu", "share_of_atoms": 0.333}], "energy_above_that_mixture_meV_per_atom": 60}, "structure": {"cell": {"a": 2.484, "b": 3.497, "c": 7.458}, "sites": [["Ni", "4i", 0, 0, 0.3312], ["Cu", "2a", 0, 0, 0]], "relaxed_in": "r²SCAN", "before_relaxation": {"source": "a calculated one from the Alexandria database", "space_group": "Immm", "cell": {"a": 2.501, "b": 3.557, "c": 7.531}, "sites": [["Ni", "4i", 0, 0, 0.3313], ["Cu", "2a", 0, 0, 0]]}}, "notes_on_the_results": {"notes": ["Another structure of this formula, one from Alexandria in space group P-3m1, lies 23 meV per atom below the crystal. That structure has a formation energy of 0.037 eV per atom and 10.8 Å³ per atom, and is listed with 3 atoms in its primitive cell. On its own mesh of k-points, that structure's gap is zero in r²SCAN."]}, "run_times": {"relaxation_and_ground_state": ["The learned potential PET-OMat, first guess at the structure, which DFT may not use (3 atoms): 12 s on 4 vCPUs (AMD EPYC).", "r²SCAN single point, 11 runs: from 8 s (3 atoms, 960 k-points, light settings) to 34 s (6 atoms, 480 k-points, spin-polarised, light settings) on 4 vCPUs (Intel Xeon), summing to 3.7 min.", "r²SCAN single point, 2 runs (spin-polarised): 17 s (12 atoms, 256 k-points, light settings) and 41 s (6 atoms, 3,840 k-points) on 16 vCPUs (Intel Xeon).", "r²SCAN relaxation, 2 runs (3 atoms, 1,125 k-points, spin-polarised, 6 steps): 24 to 29 s each on 4 vCPUs (Intel Xeon).", "r²SCAN relaxation, 4 runs (spin-polarised): from 13 s (6 atoms, 576 k-points, 5 steps) to 33 s (3 atoms, 7,680 k-points, 6 steps) on 16 vCPUs, summing to 87 s.", "r²SCAN single point, 2 runs (spin-polarised, light settings): 34 s (6 atoms, 480 k-points) and 1.9 min (3 atoms, 960 k-points) on 4 vCPUs (Intel Xeon).", "r²SCAN single point with band energies (3 atoms, 7,680 k-points, bands at 1,008 k-points, spin-polarised): 22 s on 16 vCPUs (Intel Xeon).", "Together these used 74 vCPU-minutes."]}}